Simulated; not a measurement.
{"film": "amorphous In–Ga–Zn oxide (In:Ga:Zn = 2:1:2)", "defect": "one H in an oxygen vacancy", "method": "Plane-wave PAW DFT in VASP 6.6.1, with the potentials In_d, Ga_d_GW, Zn, O and H, at 450 eV, in a periodic amorphous cell of about 72 metal atoms, made self-consistent at the one k-point (¼, ¼, ¼). Each run begins with a rough one in PBEsol, which in a charged cell gives a BRMIX warning, as it starts from neutral atoms. Every run is a single point at a structure that r²SCAN relaxed in our DFT code, in a cell that a learned potential had quenched. A defect's structure is a minimum from a search about one site. It needn't be the lowest there, nor its charge the stable one. The cell has one defect for about 100 O, and a uniform background cancels any charge. Its O are matched to the perfect film's by the least movement, which also names any vacant site, and a distance from the defect is from the nearest of that site and its H. r²SCAN and LAK are meta-GGAs, and HSE06 is a screened hybrid. A shift is a core electron's binding energy, as XPS sees it, less its element's mean in the perfect cell. An initial-state shift has no hole, and is that of the depth of r²SCAN's 1s level, for the metals too. A shift with the hole comes from the cost in total energy of taking an electron from one atom's O 1s, In 3d, Ga 2p or Zn 2p shell and out of the cell, while the valence electrons relax, without spin, and the atoms and the other core electrons are held. That cost less the 1s level's depth is set against its mean over eight O, or two atoms of that metal, drawn at random from the perfect cell, and the difference is added to the initial-state shift. A defect's cell is aligned with the perfect one on the levels of the half of the atoms that lie furthest from the defect. The atoms described are any hydroxyl's O, the nearest metal to any H on metal and, where electrons are trapped, the nearby metal or pair of metals whose spheres gain most s electrons in r²SCAN. Beside an H, those must also match the metals that hold the electrons in our DFT code. If that leaves no O or no metal, the most changed one is added, which is that within 4 Å whose 1s level the defect moves most, up or down. In, Ga and Zn count as bonded to O within 2.65, 2.35 and 2.5 Å, and to H within 2.45, 2.2 and 2.25, and H to O within 1.3.", "film's_making": "The film is modelled by 7 cubic, periodic and stoichiometric cells of 161 atoms, with no surface and no hydrogen of their own. A learned potential cooled each from a melt, at 10 K/ps from 1,900 to 700 K, at no pressure. 1 more of this film's cells was dropped for beginning to crystallise. r²SCAN relaxed the cells to zero pressure, though a cube keeps a shear stress of about 1 GPa, and aged them: it put a vacancy (neutral, and +2) or a proton at each O, or a hydride beside each metal atom, relaxed, undid that and relaxed again, and kept any form that was over 0.04 eV lower with no O–O or metal–metal bond. A wider search can still find lower ones. A sputtered or ALD film isn't made so, and its structure may differ.", "known_errors": "An initial-state shift can have the wrong sign beside a defect: in our first 450 or so defects, r²SCAN's hole added 0.4 to 1.0 eV at a hydroxyl, and took 0.3 to 1.0 eV from a metal with trapped electrons, 0.2 ± 0.1 from a hydride's metal and 0.1 ± 0.2 from an O beside a vacancy. Beside a charged defect that was alone, with no free carriers, the shifts would be roughly 0.2 eV higher for each positive charge and lower for each negative one, which can be 100% of them, and that isn't added. The few drawn atoms leave the zero of the shifts with a hole unsure by about 0.04 eV, or 8% of a shift of 0.5 eV. In five defects' cells, a cutoff of 600 eV or four k-points moved r²SCAN's shifts by at most 0.01 eV, or 2% of their mean size. Between gases, such shifts were within about 5% of those of PySCF with all electrons, though each metal had only two or three gases. No larger cell was tried, and no second code has repeated a film.", "lab_check": "Against hydroxyls' measured O 1s shifts in eight crystalline hydroxides and oxyhydroxides, r²SCAN's were 14% (0.16 eV) off on average, mostly too small, which passes our bar of 25%. LAK's and HSE06's were 12% off. In amorphous InGaZnO₄, ZnGa₂O₄ and ZnAl₂O₄, seven separations of O 1s from a metal's line, less the same in that metal's own oxide, were 92% (0.23 eV) off in r²SCAN, which misses that bar, though the sources themselves scatter by 0.1 to 0.3 eV. The shifts of metal–metal bonds in GaSe and InSe had the right sign and were 33% too small, but are too few for a test. No shift at a vacancy or a hydride was checked.", "series": "XPS shifts: single H atoms in oxygen vacancies in amorphous In–Ga–Zn oxide (In:Ga:Zn = 2:1:2)", "cell": {"name": "cell 3, site 140", "atoms_with_no_defect": "In28 Ga14 Zn28 O91", "side_Å": 12.62, "film's_density_g/cm³": 6.03}, "charge": "−1", "hydrogen_is": "H on metal", "metals_about_the_vacant_site_in_the_perfect_film": "In2Zn2", "atoms_within_4_Å_of_the_defect_or_described_below,_by_their_numbers_in_this_cell,_xyz_in_Å": "the vacant site: -0.20 -0.10 -0.47; H 160: 0.00 0.00 0.00; O 89: 0.08 -1.01 -2.10; In 23: -1.42 0.79 1.02; Zn 58: 0.56 -1.93 -0.35; In 26: 1.32 1.64 -0.33; Zn 47: -1.81 -0.50 -2.22; O 93: -2.50 0.85 -0.94; O 146: -0.33 -0.51 2.52; O 157: 0.07 2.30 1.37; O 130: 2.30 0.58 1.26; Ga 39: 0.94 0.56 -2.82; O 145: 0.16 2.04 -2.11; Ga 30: 1.56 -0.71 2.41; O 122: 1.71 -2.23 1.27; O 124: 2.53 0.49 -1.83; O 77: -0.83 -3.04 0.51; O 113: -2.83 -0.76 1.48; Zn 69: -1.43 -2.11 2.07; O 92: -2.92 -1.87 -1.49; Zn 46: -3.76 -0.74 -0.27; Zn 67: 3.02 -1.51 -1.86; Zn 61: -0.24 -2.42 -3.47; Ga 37: -2.92 2.59 -1.38; Ga 35: 1.95 -3.78 -1.21", "about_this_form": ["A wider search in r²SCAN has since found a lower form at this site and charge.", "In r²SCAN this form's highest filled level lies over the conduction edge or within 0.3 eV of it, so in a larger cell the band may take its electrons.", "Its H is bonded as at charge +1, and metals nearby trap the two further electrons. Except in Ga-rich films with no In, such forms nearly always lie over their site's form at +1 in HSE06, even with the Fermi level at the conduction edge."], "atoms": [{"line": "O 1s of atom 92", "is": "the most changed O within 4 Å", "neighbours_(and_how_many_O_each_metal_has)": "Zn at 1.87 Å (4 O), Zn at 1.91 Å (4 O), In at 2.03 Å (5 O)", "from_the_defect_Å": 3.4, "in_the_perfect_film": "Zn at 1.91 Å (4 O), Zn at 2.08 Å (4 O), In at 2.09 Å (5 O), In at 2.22 Å (5 O)", "moved_from_there_Å": 0.11, "initial-state_shift_in_r²SCAN_eV": -0.62, "of_which_the_change_from_the_perfect_film_eV": -0.57, "shift_with_the_hole_eV": {"r²SCAN": -0.6, "LAK": -0.63, "HSE06": -0.63}}, {"line": "In 3d of atom 23", "is": "the nearest metal to an H on metal", "neighbours": "O at 2.14, 2.16, 2.16, 2.23 and 2.27 Å; H at 1.92 Å; nearest metal Zn at 3.08 Å", "from_the_defect_Å": 1.92, "in_the_perfect_film": "O at 2.11, 2.14, 2.16, 2.22, 2.25 and 2.30 Å; nearest metal Zn at 3.06 Å", "moved_from_there_Å": 0.15, "initial-state_shift_in_r²SCAN_eV": 0.35, "of_which_the_change_from_the_perfect_film_eV": 0.34, "shift_with_the_hole_eV": {"r²SCAN": 0.19, "LAK": 0.21, "HSE06": 0.2}}, {"line": "Ga 2p of atom 35", "is": "a metal with a share of the trapped electrons", "neighbours": "O at 1.86, 1.87 and 1.96 Å; nearest metal Zn at 2.47 Å", "from_the_defect_Å": 4.33, "in_the_perfect_film": "O at 1.79, 1.83, 1.84 and 1.88 Å; nearest metal In at 2.85 Å", "moved_from_there_Å": 0.19, "s_electrons_gained_in_r²SCAN": 0.12, "initial-state_shift_in_r²SCAN_eV": -0.01, "of_which_the_change_from_the_perfect_film_eV": 0.01, "shift_with_the_hole_eV": {"r²SCAN": -0.6, "LAK": -0.62, "HSE06": -0.65}}], "other_atoms_within_4_Å": {"columns": "the atom (and its neighbours), its distance from the defect in Å, its initial-state shift in r²SCAN, and the change in that from the perfect film, in eV", "rows": ["O 89 (GaZn3) 1.88 0.24 -0.35", "Zn 58 (3 O and 1 H, was 4 O) 1.99 0.82 0.95", "In 26 (5 O and 1 H, was 6 O) 2.13 0.25 0.31", "Zn 47 (4 O) 2.41 0.24 -0.27", "O 93 (InGaZn2) 2.52 0.65 0.29", "O 146 (In2GaZn) 2.60 0.30 -0.01", "O 157 (In3Zn) 2.68 0.42 0.22", "O 130 (In2GaZn) 2.68 0.12 0.06", "Ga 39 (4 O, was 5 O) 2.69 0.18 0.20", "O 145 (InGaZn) 2.72 0.06 0.50", "Ga 30 (5 O) 2.96 -0.10 -0.08", "O 122 (GaZn3) 3.09 -0.24 -0.09", "O 124 (InGaZn2) 3.11 0.49 0.35", "O 77 (InZn3) 3.17 -0.13 -0.01", "O 113 (In2Zn2) 3.28 0.10 -0.06", "Zn 69 (4 O) 3.29 0.02 0.06", "Zn 46 (4 O) 3.62 0.26 -0.08", "Zn 67 (3 O, was 4 O) 3.78 0.59 0.75", "Zn 61 (4 O) 3.79 0.22 0.08", "Ga 37 (4 O) 3.93 0.09 0.17"]}, "initial-state_shifts_in_r²SCAN_of_the_cell's_90_O": {"mean_change_from_the_perfect_film_of_the_11_within_4_Å_eV": 0.03, "greatest_eV": {"here": 0.7, "at_the_same_sites_in_the_perfect_film": 0.59}, "number_over_+0.8_eV": {"here": 0, "at_the_same_sites_in_the_perfect_film": 0}}, "rough_addition_to_the_shifts_beside_the_defect_if_it_were_alone,_with_no_background_or_free_carriers,_as_a_point_charge_in_the_film's_calculated_static_permittivity_eV": -0.2, "mean_seconds_for_one_hole_on_16_vCPUs,_with_the_last_two_starting_from_r²SCAN's_orbitals": {"the start in PBEsol": 247, "r²SCAN": 475, "LAK": 569, "HSE06": 2657}, "run_times": ["r²SCAN ground state, with core levels and field gradients, in VASP, 2 runs (161 atoms): 564 to 730 s each on 16 vCPUs (AMD EPYC).", "single points with a core hole in r²SCAN, then LAK, then HSE06, in VASP, 3 runs (161 atoms): 3,123 to 5,152 s each on 16 vCPUs (AMD EPYC, Intel Xeon).", "LAK ground state, with core levels and field gradients, in VASP (161 atoms): 895 s on 16 vCPUs (AMD EPYC).", "HSE06 ground state, with core levels and field gradients, in VASP (161 atoms): 3,289 s on 16 vCPUs (AMD EPYC)."]}